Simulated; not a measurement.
{"material": "RuAl(110) on Al-ended Ti₂AlN(0001) (211 MAX structure)", "family": "metal films on ceramics with which they would react", "design": {"metal": "RuAl(110)", "substrate": "Ti2AlN(0001):Al"}, "interface": "RuAl(110) on Al-ended Ti₂AlN(0001) (211 MAX structure)", "metal_structure": "caesium chloride", "model": "A clean film on a clean face, at 0 K. It is strained to a common cell with at least six of its atoms to a layer, and never to a smaller one or a multiple of that, even where the two lattices match, so it usually meets the face at many different sites. The work of adhesion is the work to part them, or twice the metal's surface energy if that is less. The contact angle follows from it by the Young–Dupré equation.", "method": "r²SCAN+rVV10 with PAW at 450 eV, in the DFT code. The learned potential PET-MAD searched for the face's reconstruction and the film's placing, and DFT relaxed the lowest that it found, with the ceramic's lower half held and the film's outer layers rigid. There is no dipole correction. Each material's crystal and surface energy, and an insulator's band edges, were calculated once beforehand, and aren't among this design's timed runs.", "check_against_measurements": {"summary": "This method failed its check. On 45 pairs that would react, changes in the work of adhesion were 1.3 J/m² from those of liquid drops, mostly read at second hand, where 0.45 was allowed and predicting none gives 0.94. Under half of the large changes had the right sign. The drops' works were divided by 0.78, for temperature. A real drop lies on the products of its reaction, while this film lies on the unreacted crystal. The angle was not scored, and the height and any barrier are unchecked.", "properties": {}}, "warnings": ["This face's ending names its highest atoms, or an ionic crystal's highest cation, which needn't make up its whole outer plane.", "The film is perfectly ordered, and none of its elements is let gather at a face. Its contact angle is only formal."], "work_of_adhesion_J_per_m2": 4.02, "work_to_part_J_per_m2": 4.02, "work_to_part_before_sides_relax_J_per_m2": 4.56, "work_to_part_by_PET_MAD_J_per_m2": 3.62, "given_back_as_sides_relax_J_per_m2": {"film": 0.23, "ceramic": 0.31}, "contact_angle_degrees": 61, "metal_surface_energy_J_per_m2": 2.7, "ceramic_surface_energy_mean_of_both_faces_J_per_m2": 2.55, "first_layer_above_highest_ceramic_atom_angstrom": 2.1, "first_layer_to_nearest_ceramic_atom": {"Al–Al": {"least_angstrom": 2.62, "mean_angstrom": 2.72, "film_atoms": 6, "film_atoms_near_the_least": 6, "near_means_within_angstrom": 0.35}, "Al–Ti": {"least_angstrom": 4.54, "mean_angstrom": 4.65, "film_atoms": 6, "film_atoms_near_the_least": 6, "near_means_within_angstrom": 0.35}, "Al–N": {"least_angstrom": 5.68, "mean_angstrom": 5.84, "film_atoms": 6, "film_atoms_near_the_least": 6, "near_means_within_angstrom": 0.35}, "Ru–Al": {"least_angstrom": 2.39, "mean_angstrom": 2.47, "film_atoms": 6, "film_atoms_near_the_least": 6, "near_means_within_angstrom": 0.35}, "Ru–Ti": {"least_angstrom": 4.3, "mean_angstrom": 4.43, "film_atoms": 6, "film_atoms_near_the_least": 6, "near_means_within_angstrom": 0.35}, "Ru–N": {"least_angstrom": 5.44, "mean_angstrom": 5.59, "film_atoms": 6, "film_atoms_near_the_least": 6, "near_means_within_angstrom": 0.35}}, "in_the_top_angstrom_of_a_cell_of_the_bare_face": "1 Al", "area_angstrom2": 76.4, "film_principal_strains": [0.0185, -0.0021], "angle_as_laid_between_film_shortest_in_plane_bond_and_face_shortest_repeat_degrees": 19.1, "k_mesh": [5, 2, 1], "crystals": ["Ti₂AlN is indexed in P63/mmc, with a = 2.971 Å, c = 13.601 Å, as DFT relaxed it. It started from the Materials Project's entry mp-4978, which PET-MAD relaxed first.", "RuAl is indexed in Pm-3m, with a = 2.977 Å, as DFT relaxed it. It started from the Crystallography Open Database's entry 1527371, which PET-MAD relaxed first."], "structure_relaxed_by_PET_MAD": {"cell_angstrom": [[4.456, 2.573, 0.0], [-7.427, 12.864, 0.0], [0.0, 0.0, 30.863]], "elements": ["Al", "Al", "Al", "Al", "Al", "Al", "Al", "Al", "Al", "Al", "Ti", "Ti", "Ti", "Ti", "Ti", "Ti", "Ti", "Ti", "Ti", "Ti", "N", "N", "N", "N", "N", "N", "N", "N", "N", "N", "Ti", "Ti", "Ti", "Ti", "Ti", "Ti", "Ti", "Ti", "Ti", "Ti", "Al", "Al", "Al", "Al", "Al", "Al", "Al", "Al", "Al", "Al", "Ti", "Ti", "Ti", "Ti", "Ti", "Ti", "Ti", "Ti", "Ti", "Ti", "N", "N", "N", "N", "N", "N", "N", "N", "N", "N", "Ti", "Ti", "Ti", "Ti", "Ti", "Ti", "Ti", "Ti", "Ti", "Ti", "Al", "Al", "Al", "Al", "Al", "Al", "Ru", "Ru", "Ru", "Ru", "Ru", "Ru", "Al", "Al", "Al", "Al", "Al", "Al", "Ru", "Ru", "Ru", "Ru", "Ru", "Ru", "Al", "Al", "Al", "Al", "Al", "Al", "Ru", "Ru", "Ru", "Ru", "Ru", "Ru", "Al", "Al", "Al", "Al", "Al", "Al", "Ru", "Ru", "Ru", "Ru", "Ru", "Ru"], "positions_angstrom": [[-1.482, 10.698, 16.905], [-4.582, 10.778, 16.946], [0.47, 8.395, 16.847], [-3.13, 8.568, 16.811], [1.439, 5.901, 16.876], [-1.4, 6.368, 16.735], [2.305, 3.283, 16.948], [-0.366, 3.781, 16.873], [-2.808, 14.552, 16.94], [2.313, 0.538, 16.955], [-4.486, 9.4, 14.592], [-2.98, 12.014, 14.695], [-2.967, 6.88, 14.54], [-1.486, 9.38, 14.552], [-1.534, 4.312, 14.551], [0.018, 6.841, 14.551], [0.013, 1.716, 14.721], [1.453, 4.294, 14.576], [-5.895, 12.018, 14.596], [3.004, 1.749, 14.605], [-5.95, 10.291, 13.464], [-4.435, 12.877, 13.45], [-4.475, 7.71, 13.402], [-2.976, 10.292, 13.469], [-2.983, 5.153, 13.37], [-1.482, 7.704, 13.377], [-1.478, 2.564, 13.468], [-0.018, 5.134, 13.396], [0.022, 0.015, 13.455], [1.48, 2.571, 13.458], [-1.511, 11.159, 12.281], [-4.448, 11.151, 12.293], [-0.008, 8.577, 12.236], [-2.987, 8.588, 12.251], [1.491, 5.982, 12.249], [-1.487, 5.994, 12.233], [2.984, 3.432, 12.297], [-0.001, 3.401, 12.28], [-2.96, 13.72, 12.3], [1.488, 0.866, 12.302], [-4.456, 9.434, 10.035], [-2.971, 12.007, 10.035], [-2.971, 6.861, 10.035], [-1.485, 9.434, 10.035], [-1.485, 4.288, 10.035], [0.0, 6.861, 10.035], [0.0, 1.715, 10.035], [1.486, 4.288, 10.035], [-5.942, 12.007, 10.035], [2.971, 1.715, 10.035], [-1.487, 11.151, 7.791], [-4.458, 11.151, 7.791], [-0.002, 8.578, 7.791], [-2.973, 8.578, 7.791], [1.484, 6.005, 7.791], [-1.487, 6.005, 7.791], [2.969, 3.432, 7.791], [-0.002, 3.432, 7.791], [-2.973, 13.724, 7.791], [1.484, 0.859, 7.791], [-1.488, 12.866, 6.629], [-4.459, 12.866, 6.629], [-0.002, 10.294, 6.629], [-2.973, 10.294, 6.629], [1.483, 7.721, 6.629], [-1.488, 7.721, 6.629], [2.969, 5.148, 6.629], [-0.002, 5.148, 6.629], [4.454, 2.575, 6.629], [1.483, 2.575, 6.629], [-4.458, 9.436, 5.5], [-2.973, 12.009, 5.5], [-2.973, 6.863, 5.5], [-1.487, 9.436, 5.5], [-1.487, 4.29, 5.5], [-0.002, 6.863, 5.5], [-0.002, 1.717, 5.5], [1.484, 4.29, 5.5], [-5.944, 12.009, 5.5], [2.969, 1.717, 5.5], [2.984, 5.1, 19.165], [5.5, 3.902, 19.185], [4.542, 9.034, 19.159], [-0.802, 11.67, 19.221], [1.886, 10.21, 19.199], [1.013, 15.378, 19.149], [5.218, 6.486, 18.953], [3.347, 2.425, 18.957], [2.366, 7.591, 18.718], [1.435, 12.851, 18.884], [-0.411, 9.088, 18.955], [-1.289, 14.281, 18.909], [3.75, 7.078, 21.118], [6.484, 5.78, 21.164], [1.027, 8.345, 21.107], [0.061, 13.518, 21.144], [2.746, 12.229, 21.163], [-2.679, 14.792, 21.162], [4.248, 4.503, 21.205], [-0.45, 16.072, 21.181], [1.533, 5.797, 21.153], [0.538, 10.929, 21.183], [3.254, 9.638, 21.174], [-2.174, 12.237, 21.195], [2.891, 5.146, 23.258], [5.614, 3.859, 23.258], [4.624, 9.005, 23.258], [-0.823, 11.578, 23.258], [1.9, 10.292, 23.258], [0.91, 15.437, 23.258], [5.119, 6.432, 23.258], [3.386, 2.573, 23.258], [2.396, 7.719, 23.258], [1.405, 12.864, 23.258], [-0.328, 9.005, 23.258], [-1.318, 14.151, 23.258], [3.757, 7.076, 25.363], [6.48, 5.789, 25.363], [1.034, 8.362, 25.363], [0.044, 13.508, 25.363], [2.767, 12.221, 25.363], [-2.68, 14.794, 25.363], [4.252, 4.503, 25.363], [-0.452, 16.081, 25.363], [1.529, 5.789, 25.363], [0.539, 10.935, 25.363], [3.262, 9.648, 25.363], [-2.185, 12.221, 25.363]]}, "structure_relaxed_by_DFT": {"cell_angstrom": [[4.456, 2.573, 0.0], [-7.427, 12.864, 0.0], [0.0, 0.0, 30.863]], "elements": ["Al", "Al", "Al", "Al", "Al", "Al", "Al", "Al", "Al", "Al", "Ti", "Ti", "Ti", "Ti", "Ti", "Ti", "Ti", "Ti", "Ti", "Ti", "N", "N", "N", "N", "N", "N", "N", "N", "N", "N", "Ti", "Ti", "Ti", "Ti", "Ti", "Ti", "Ti", "Ti", "Ti", "Ti", "Al", "Al", "Al", "Al", "Al", "Al", "Al", "Al", "Al", "Al", "Ti", "Ti", "Ti", "Ti", "Ti", "Ti", "Ti", "Ti", "Ti", "Ti", "N", "N", "N", "N", "N", "N", "N", "N", "N", "N", "Ti", "Ti", "Ti", "Ti", "Ti", "Ti", "Ti", "Ti", "Ti", "Ti", "Al", "Al", "Al", "Al", "Al", "Al", "Ru", "Ru", "Ru", "Ru", "Ru", "Ru", "Al", "Al", "Al", "Al", "Al", "Al", "Ru", "Ru", "Ru", "Ru", "Ru", "Ru", "Al", "Al", "Al", "Al", "Al", "Al", "Ru", "Ru", "Ru", "Ru", "Ru", "Ru", "Al", "Al", "Al", "Al", "Al", "Al", "Ru", "Ru", "Ru", "Ru", "Ru", "Ru"], "positions_angstrom": [[-1.436, 10.811, 16.831], [-4.514, 10.824, 16.932], [0.402, 8.443, 16.819], [-3.034, 8.615, 16.796], [1.424, 5.944, 16.862], [-1.422, 6.294, 16.728], [2.405, 3.345, 16.91], [-0.325, 3.71, 16.844], [-2.806, 14.458, 16.902], [2.241, 0.572, 16.942], [-4.479, 9.412, 14.59], [-2.976, 12.025, 14.675], [-2.972, 6.881, 14.539], [-1.473, 9.388, 14.539], [-1.535, 4.304, 14.557], [0.014, 6.843, 14.551], [0.011, 1.707, 14.718], [1.452, 4.3, 14.583], [-5.898, 12.014, 14.597], [2.995, 1.742, 14.612], [-5.945, 10.294, 13.458], [-4.433, 12.877, 13.454], [-4.466, 7.718, 13.406], [-2.973, 10.298, 13.462], [-2.981, 5.154, 13.38], [-1.478, 7.702, 13.387], [-1.478, 2.562, 13.468], [-0.017, 5.135, 13.402], [0.018, 0.016, 13.46], [1.478, 2.57, 13.466], [-1.498, 11.161, 12.268], [-4.446, 11.156, 12.282], [-0.006, 8.58, 12.231], [-2.981, 8.586, 12.242], [1.492, 5.988, 12.242], [-1.483, 6.001, 12.232], [2.983, 3.434, 12.29], [0.0, 3.407, 12.273], [-2.963, 13.724, 12.291], [1.49, 0.867, 12.292], [-4.456, 9.434, 10.035], [-2.971, 12.007, 10.035], [-2.971, 6.861, 10.035], [-1.485, 9.434, 10.035], [-1.485, 4.288, 10.035], [0.0, 6.861, 10.035], [0.0, 1.715, 10.035], [1.486, 4.288, 10.035], [-5.942, 12.007, 10.035], [2.971, 1.715, 10.035], [-1.487, 11.151, 7.791], [-4.458, 11.151, 7.791], [-0.002, 8.578, 7.791], [-2.973, 8.578, 7.791], [1.484, 6.005, 7.791], [-1.487, 6.005, 7.791], [2.969, 3.432, 7.791], [-0.002, 3.432, 7.791], [-2.973, 13.724, 7.791], [1.484, 0.859, 7.791], [-1.488, 12.866, 6.629], [-4.459, 12.866, 6.629], [-0.002, 10.294, 6.629], [-2.973, 10.294, 6.629], [1.483, 7.721, 6.629], [-1.488, 7.721, 6.629], [2.969, 5.148, 6.629], [-0.002, 5.148, 6.629], [4.454, 2.575, 6.629], [1.483, 2.575, 6.629], [-4.458, 9.436, 5.5], [-2.973, 12.009, 5.5], [-2.973, 6.863, 5.5], [-1.487, 9.436, 5.5], [-1.487, 4.29, 5.5], [-0.002, 6.863, 5.5], [-0.002, 1.717, 5.5], [1.484, 4.29, 5.5], [-5.944, 12.009, 5.5], [2.969, 1.717, 5.5], [3.016, 5.113, 19.151], [5.519, 3.934, 19.187], [4.521, 9.067, 19.152], [-0.784, 11.719, 19.205], [1.839, 10.15, 19.193], [1.013, 15.369, 19.128], [5.237, 6.528, 18.944], [3.369, 2.441, 18.951], [2.372, 7.585, 18.763], [1.483, 12.833, 18.906], [-0.484, 9.088, 18.964], [-1.292, 14.295, 18.916], [3.749, 7.083, 21.106], [6.494, 5.791, 21.14], [1.007, 8.34, 21.093], [0.068, 13.528, 21.12], [2.736, 12.232, 21.175], [-2.673, 14.805, 21.144], [4.255, 4.517, 21.181], [-0.443, 16.085, 21.157], [1.527, 5.801, 21.137], [0.528, 10.927, 21.161], [3.236, 9.636, 21.16], [-2.173, 12.253, 21.174], [2.888, 5.154, 23.229], [5.611, 3.867, 23.229], [4.621, 9.013, 23.229], [-0.826, 11.586, 23.229], [1.898, 10.3, 23.229], [0.907, 15.445, 23.229], [5.116, 6.44, 23.229], [3.383, 2.581, 23.229], [2.393, 7.727, 23.229], [1.403, 12.872, 23.229], [-0.33, 9.013, 23.229], [-1.321, 14.159, 23.229], [3.755, 7.084, 25.334], [6.478, 5.797, 25.334], [1.031, 8.37, 25.334], [0.041, 13.516, 25.334], [2.764, 12.229, 25.334], [-2.682, 14.802, 25.334], [4.25, 4.511, 25.334], [-0.454, 16.089, 25.334], [1.526, 5.797, 25.334], [0.536, 10.943, 25.334], [3.26, 9.656, 25.334], [-2.187, 12.229, 25.334]]}, "notes_on_the_results": {"warnings": ["By PET-MAD's energies of known phases, these two would react, by 0.10 eV an atom. This is their contact before any new phase has grown."]}, "run_times": ["search of a film's placings with PET-MAD (128 atoms): 76 s on 16 vCPUs (AMD EPYC).", "r²SCAN+rVV10 relaxation of a slab, 5 runs (48 to 128 atoms): 32 to 1,143 s each on 16 vCPUs (Intel Xeon)."]}